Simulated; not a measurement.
{"formula": "KYZnCl6", "space_group": "P-31c", "property": "orbital make-up of the electronic states", "method": {"name": "r²SCAN+rVV10, with Löwdin's projections of the states", "program": "our DFT code", "known_error": "In our tests on 61 crystals, our DFT code and VASP agreed within 0.05 eV on a centre and 1 point on a share nine times in ten, but another choice of orbitals often changes a share by 10 to 60% of itself, and typically moves a centre by 0.1 eV, or by 0.3 for an early metal's d and 0.7 for a metal's p."}, "notes": ["Our DFT code projects the states on free atoms' orbitals, made orthogonal by Löwdin's method, and our own script averages over energy, so counts and shares are approximate.", "A shell's centre is the mean energy of the middle 80% of its filled states, over all its element's atoms, and its marks are the means around their 10% and 90% points. Its count includes its share of the bonds, so a formally empty shell has one too.", "In our tests against measurement (in arXiv:1505.05245 and arXiv:2007.11150), r²SCAN put the d states of Zn and Cd 1.6 to 3.2 eV too high.", "Energies are from the valence-band top, and states are counted down to −17 eV. A shell may have gaps between its marks, so its centre is a mean and needn't be a level. Weight in a distant band can pull a mark far out, and the centre too.", "The shares of the highest filled and the lowest empty state are means over any states that are degenerate with them. Those within 0.3 eV can differ, since a flatter band nearby can outweigh that state.", "The rest of the states lies in shells that aren't named, such as most elements' outer s, or in no orbital, as between the atoms. At the lowest empty state it is so large that the named shells are a poor description. Most metals' empty p shells aren't projected on, so their neighbours' counts and shares take in part of that weight.", "The d shell of Y is wide enough to take in part of the neighbours' states, so its weight in the filled states can be too high.", "The remaining notes are on the crystal's structure and ground state.", "The gap of a halide in r²SCAN+rVV10 is typically 25 to 35% too narrow, by our tests."], "structure": {"cell": {"a": 6.63, "c": 13.246}, "sites": [["K", "2b", 0, 0, 0], ["Y", "2c", "1/3", "2/3", 0.25], ["Zn", "2d", "2/3", "1/3", 0.25], ["Cl", "12i", 0.0195, 0.3793, 0.6405]], "relaxed_in": "r²SCAN+rVV10", "starting_structure": "a calculated one from the Alexandria database"}, "values": {"filled_shells": {"K 3p": {"electrons_per_atom": 6.0, "centre_eV": -10.83, "lower_mark_eV": -10.9, "upper_mark_eV": -10.8}, "Y 4d": {"electrons_per_atom": 1.6, "centre_eV": null, "lower_mark_eV": null, "upper_mark_eV": -0.7}, "Zn 3d": {"electrons_per_atom": 10.0, "centre_eV": -4.53, "lower_mark_eV": -4.7, "upper_mark_eV": -3.7}, "Cl 3p": {"electrons_per_atom": 5.6, "centre_eV": -1.09, "lower_mark_eV": -2.6, "upper_mark_eV": -0.2}}, "shares_within_0.3_eV_of_the_valence_band_top_percent": {"Cl 3p": 95, "Zn 3d": 4, "the rest": 1}, "shares_within_0.3_eV_of_the_conduction_band_bottom_percent": {"Y 4d": 51, "Cl 3p": 9, "the rest": 39}, "shares_of_the_highest_filled_state_percent": {"Cl 3p": 94, "Zn 3d": 5, "the rest": 1}, "shares_of_the_lowest_empty_state_percent": {"Y 4d": 51, "Cl 3p": 6, "the rest": 42}}, "ground_state": {"method": "r²SCAN+rVV10", "program": "our DFT code", "energy_above_hull_meV_per_atom": 38, "magnetic_order": "none"}, "notes_on_the_results": {"notes": ["Part of Y 4d lies far down, among the s bands, which pull its lower mark down to −13.4 eV, and can pull its centre too, which comes out at −3.32 eV, so neither is given as a value.", "The highest energy at which K 3p holds most of the states is −10.77 eV, and the next band begins 6.05 eV above that."]}, "run_times": {"this_property": ["Our DFT code, r²SCAN+rVV10 single point with density of states (18 atoms, 75 k-points, 500-point k-mesh for the density of states): 34 s on 16 vCPUs (Intel Xeon)."]}}